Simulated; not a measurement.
{"formula": "YPt2Ga", "space_group": "P6_3/mmc", "property": "orbital make-up of the electronic states", "method": {"name": "r²SCAN, with Löwdin's projections of the states", "program": "our DFT code", "known_error": "In our tests on 61 crystals, our DFT code and VASP agreed within 0.05 eV on a centre and 1 point on a share nine times in ten, but another choice of orbitals often changes a share by 10 to 60% of itself, and typically moves a centre by 0.1 eV, or by 0.3 for an early metal's d and 0.7 for a metal's p."}, "notes": ["Our DFT code projects the states on free atoms' orbitals, made orthogonal by Löwdin's method, and our own script averages over energy, so counts and shares are approximate.", "A shell's centre is the mean energy of the middle 80% of its filled states, over all its element's atoms, and its marks are the means around their 10% and 90% points. Its count includes its share of the bonds, so a formally empty shell has one too.", "Energies are from the Fermi level, and states are counted down to −12 eV, or −17 for Y 4d, Ga 4s and Ga 4p. A shell may have gaps between its marks, so its centre is a mean and needn't be a level. Weight in a distant band can pull a mark far out, and the centre too.", "Densities of states are of both spins, and are converged to about 5%, except beside narrow peaks and in dips. Those at the Fermi level are averaged over about 0.1 eV, so beside a steep edge they take in its tail.", "The rest of the states lies in shells that aren't named, such as most elements' outer s, or in no orbital, as between the atoms. Most metals' empty p shells aren't projected on, so their neighbours' counts and shares take in part of that weight.", "The d shell of Y is wide enough to take in part of the neighbours' states, so its weight in the filled states and at the Fermi level can be too high.", "These states are calculated without spin–orbit coupling, which would split Pt 5d."], "values": {"filled_shells": {"Y 4d": {"electrons_per_atom": 2.0, "centre_eV": -2.95, "lower_mark_eV": -6.4, "upper_mark_eV": -0.4}, "Pt 5d": {"electrons_per_atom": 9.0, "centre_eV": -3.45, "lower_mark_eV": -5.2, "upper_mark_eV": -1.8}, "Ga 4s": {"electrons_per_atom": 1.2, "centre_eV": -7.11, "lower_mark_eV": -9.0, "upper_mark_eV": -1.6}, "Ga 4p": {"electrons_per_atom": 2.2, "centre_eV": -3.71, "lower_mark_eV": -6.2, "upper_mark_eV": -0.5}}, "states_at_the_fermi_level_per_eV_per_atom": 0.49, "mean_states_per_eV_per_atom_in_ranges_from_the_fermi_level": {"−1.5 to 0 eV": 0.45, "−0.3 to 0 eV": 0.43, "0 to 0.3 eV": 0.52, "0 to 1.5 eV": 0.37}, "shares_at_the_fermi_level_percent": {"Ga 4p": 33, "Y 4d": 29, "Pt 5d": 19, "Ga 4s": 2, "the rest": 17}, "states_at_the_fermi_level_per_eV_per_atom_of_its_element": {"Y 4d": 0.57, "Pt 5d": 0.19, "Ga 4s": 0.045, "Ga 4p": 0.64}}, "structure": {"cell": {"a": 4.347, "c": 9.117}, "sites": [["Y", "2c", "1/3", "2/3", 0.25], ["Pt", "4f", "1/3", "2/3", 0.5827], ["Ga", "2a", 0, 0, 0]], "relaxed_in": "r²SCAN", "starting_structure": "a calculated one from the Alexandria database"}, "ground_state": {"method": "r²SCAN", "program": "our DFT code", "energy_above_hull_meV_per_atom": 19, "magnetic_order": "none"}, "notes_on_the_results": {"notes": ["Within 1.5 eV of the Fermi level the density of states, per eV and atom and averaged over about 0.1 eV, is highest (0.77) at −1.45 eV. Within 1.5 eV of the Fermi level it is lowest (0.16) at +1.00 eV."]}, "run_times": {"this_property": ["Our DFT code, r²SCAN single point with density of states (8 atoms, 400 k-points, 2,312-point k-mesh for the density of states): 37 s on 4 vCPUs (AMD EPYC)."]}}